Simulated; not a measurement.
{"formula": "ZrCoNiSn", "space_group": "F-43m", "property": "Bader charges", "method": {"name": "r²SCAN, with Bader's analysis of the density", "program": "our DFT code", "known_error": "In our tests on over 100 crystals, our DFT code's and VASP's mean charges of an element differed by 0.01 e in the median, and by about 0.3 e at most, in perchlorates, where our DFT code's match a calculation with all the electrons."}, "notes": ["A Bader charge is not an oxidation state: in a salt it's usually smaller, and in an alloy it also counts how the atoms share the space.", "Our own script averages the atoms' charges, and gives any maximum of the density on a bond between two like atoms of a non-metal or metalloid to those atoms.", "Electrons between the atoms, as in an electride, count as an atom's unless the density has a maximum there.", "The values leave out spin–orbit coupling.", "The remaining notes are on the crystal's structure and ground state.", "r²SCAN puts the magnetic metals Cr, Fe and Co too low in energy beside many of their compounds, so one that has been made can seem unstable, most of all where that element is among its competing phases.", "r²SCAN can give a metal moments that are too large, or that the real one lacks, and can choose the wrong order."], "caution": "The crystal's structure or ground state is in some doubt; see the notes after the results.", "structure": {"cell": {"a": 6.287}, "sites": [["Zr", "4a", 0, 0, 0], ["Co", "4c", 0.25, 0.25, 0.25], ["Ni", "4d", 0.75, 0.75, 0.75], ["Sn", "4b", 0.5, 0.5, 0.5]], "relaxed_in": "r²SCAN", "starting_structure": "a calculated one from the Open Quantum Materials Database"}, "values": {"mean_charges_e": {"Zr": 1.45, "Co": -0.58, "Ni": -0.71, "Sn": -0.16}, "mean_basin_volumes_Å3": {"Zr": 13.5, "Co": 14.7, "Ni": 14.7, "Sn": 19.2}}, "ground_state": {"method": "r²SCAN", "program": "our DFT code", "energy_above_hull_meV_per_atom": 165, "magnetic_order": "antiferromagnetic"}, "notes_on_the_results": {"notes": ["The remaining notes are on the crystal's structure and ground state.", "In its magnetic order, a distortion strains the crystal by up to 0.3% and shifts atoms by up to 0.02 Å, which is averaged out in the structure that is given."]}, "run_times": {"this_property": ["Our DFT code, r²SCAN single point with Bader charges (8 atoms, 864 k-points, spin-polarised): 31 s on 16 vCPUs (Intel Xeon)."]}}